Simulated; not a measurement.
{"formula": "Pd2Ag5Au2", "space_group": "P-1", "property": "orbital make-up of the electronic states", "method": {"name": "r²SCAN, with Löwdin's projections of the states", "program": "our DFT code", "known_error": "In our tests on 61 crystals, our DFT code and VASP agreed within 0.05 eV on a centre and 1 point on a share nine times in ten, but another choice of orbitals often changes a share by 10 to 60% of itself, and typically moves a centre by 0.1 eV, or by 0.3 for an early metal's d and 0.7 for a metal's p."}, "notes": ["Our DFT code projects the states on free atoms' orbitals, made orthogonal by Löwdin's method, and our own script averages over energy, so counts and shares are approximate.", "A shell's centre is the mean energy of the middle 80% of its filled states, over all its element's atoms, and its marks are the means around their 10% and 90% points. Its count includes its share of the bonds, so a formally empty shell has one too.", "Energies are from the Fermi level, and states are counted down to −12 eV. A shell may have gaps between its marks, so its centre is a mean and needn't be a level. Weight in a distant band can pull a mark far out, and the centre too.", "Densities of states are of both spins, and are converged to about 5%, except beside narrow peaks and in dips. Those at the Fermi level are averaged over about 0.1 eV, so beside a steep edge they take in its tail.", "These states are calculated without spin–orbit coupling, which would split Au 5d."], "caution": "Some of these results are doubtful; see the notes after them.", "values": {"filled_shells": {"Pd 4d": {"electrons_per_atom": 9.5, "centre_eV": -2.14, "lower_mark_eV": -4.7, "upper_mark_eV": -1.1}, "Ag 4d": {"electrons_per_atom": 9.9, "centre_eV": -4.62, "lower_mark_eV": -6.0, "upper_mark_eV": -2.9}, "Au 5d": {"electrons_per_atom": 9.8, "centre_eV": -4.23, "lower_mark_eV": -5.9, "upper_mark_eV": -2.2}}, "states_at_the_fermi_level_per_eV_per_atom": 0.27, "mean_states_per_eV_per_atom_in_ranges_from_the_fermi_level": {"−1.5 to 0 eV": 0.7, "−0.3 to 0 eV": 0.26, "0 to 0.3 eV": 0.27, "0 to 1.5 eV": 0.27}, "shares_at_the_fermi_level_percent": {"Pd 4d": 24, "Ag 4d": 9, "Au 5d": 6, "the rest": 61}, "states_at_the_fermi_level_per_eV_per_atom_of_its_element": {"Pd 4d": 0.29, "Ag 4d": 0.043, "Au 5d": 0.077}}, "structure": {"cell": {"a": 4.973, "b": 4.976, "c": 7.584, "alpha": 109.22, "beta": 89.81, "gamma": 120}, "sites": [["Pd", "2i", 0.2232, 0.7767, 0.6673], ["Ag", "1a", 0, 0, 0], ["Ag", "2i", 0.1096, 0.8872, 0.3342], ["Ag", "2i", 0.3359, 0.6696, 1], ["Au", "2i", 0.4402, 0.5556, 0.3335]], "relaxed_in": "r²SCAN", "starting_structure": "a calculated one from the Alexandria database"}, "ground_state": {"method": "r²SCAN", "program": "our DFT code", "energy_above_hull_meV_per_atom": 8, "magnetic_order": "none"}, "notes_on_the_results": {"notes": ["Within 1.5 eV of the Fermi level the density of states, per eV and atom and averaged over about 0.1 eV, is highest (1.75) at the lower end of that range. Within 1.5 eV of the Fermi level it is lowest (0.26) at +1.20 eV.", "The rest of the states lies in shells that aren't named, such as most elements' outer s, or in no orbital, as between the atoms. At the Fermi level it is so large that the named shells are a poor description. Most metals' empty p shells aren't projected on, so their neighbours' counts and shares take in part of that weight."]}, "run_times": {"this_property": ["Our DFT code, r²SCAN single point with density of states (9 atoms, 405 k-points, 2,720-point k-mesh for the density of states): 75 s on 16 vCPUs (AMD EPYC)."]}}